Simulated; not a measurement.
{"kind": "a ferroelectric domain wall's energy and its barrier to moving", "material": "Hf₀.₅Zr₀.₅O₂ (ordered, in planes that alternate along c)", "phase": "the polar orthorhombic phase (Pca2₁), with its long axis a, its polar and spacer layers of oxygen stacked along b, and its polar axis c. Its non-polar parent is taken as the cubic fluorite", "condition": "a bulk crystal strained across its polar axis, by −2% in both directions, with c relaxed, as in a film", "wall": "180° wall on (010), with the tetragonal pattern kept and the polar layers in register", "domains": "B is A under the operation (−a,b,−c) about a cation's site of the cubic fluorite. The tetragonal pattern is the oxygen columns' alternating shift along a.", "route": "As the wall moves, each oxygen stays within its own tetrahedron of cations.", "method": "Plane-wave PAW DFT at 0 K, with no applied field and no zero-point energy, in our DFT code, whose builds are named with the runs below. The main method is r²SCAN+rVV10, on whose forces the structures were relaxed. The periodic cell has 132 sites and two walls, and is 54 Å long. Its first two vectors are the single domain's, and its third was free, under that domain's own stress, so that the energies are enthalpies. The two domains were joined at a plane and relaxed, from 1 start. The learned potential PET-MAD then relaxed 15 shaken or shifted copies of one wall, and DFT tried 2 of the other forms that it found. The step is a climbing elastic band of 7 images, on which one wall moves by 4.94 Å to its next like place, everywhere at once. PET-MAD relaxed 6 starting paths, and DFT 2 of them, with steps that the potential proposed. For those starts and steps, a rough term for long-range electric fields was added to the potential. All that was done again in r²SCAN and PBEsol, each from its own relaxed crystal. The values in LDA and HSE06 are single points on the main method's structures, stretched to each one's own lattice, which tend to agree better than separate relaxations would. At this wall the LDA can favour the form halfway through a step, where it usually has no point. So its barriers, which count from a band's ends, can lie far under its highest climbs, as they did by 21 to 69% in three alloys that are rich in Zr. Our DFT code's energies are on a 4×4×1 k-mesh through Γ, where the relaxations had it shifted, at a cutoff of 540 eV (510 in HSE06). Its search for lower electronic states was on for each of those points, which were closed shells, without spin. A real wall moves far more easily, by small nuclei and with the help of heat.", "numerical_checks": "In a few early wurtzites and PbTiO₃, VASP's wall energies and barriers on the same structures lay within 3% of these. In 19 walls a search three times as wide changed no energy by over 0.1%, and lowered no barrier by over 3.4 mJ/m² (7%). In short cells of 17 wurtzites and PbTiO₃ the RPA's wall energies lay 3 to 14% over r²SCAN's, and its barriers within 9%. In AgI, CuI and CuBr its energies were 25 to 290% higher, and its barriers up to 41%. In nine fluorites its energies lay within 3%, but for the Pbca wall's, which were about 10 mJ/m² (35 to 71%) lower, and its barriers were up to 54% higher. In longer cells GaN's values moved by under 1%, and the energy and barrier of PbTiO₃'s 90° wall by 1.5 and 11%.", "series": ["The 180° wall on (010), with the tetragonal pattern kept and the polar layers in register, moving so that each oxygen stays within its own tetrahedron of cations, in bulk Hf₀.₅Zr₀.₅O₂ (ordered, in planes that alternate along c) that is strained across its polar axis, changing the biaxial strain"], "lab_check": "No measured wall energy, barrier or binding energy was found for HfO₂ or ZrO₂, so these values are unchecked. Of the first twelve 180° walls calculated in Hf₀.₅Zr₀.₅O₂, the main method's lowest is the one that is locally Pbca, which is the one that has been imaged (PMC8814215). That is a weak test, since earlier calculations agree. A preprint's line scans find more La at two of HfO₂'s walls than in the domains (arXiv:2603.15041), and our mark, set beforehand, was that La paired with a vacancy binds by over 0.05 eV at more than half of the walls. It does so at four of the six that were calculated, one of them by only 0.07 eV, and the other two give no binding, since the vacancy hops. That too is weak, as it tests only a sign, and our rule for telling a hop was settled after those runs.", "wall_energy_mJ_per_m2": {"r²SCAN+rVV10": 431.6, "r²SCAN": 420.9, "PBEsol": 396.2, "LDA": 385.2, "HSE06": 398.1}, "energy_of_the_higher_form_that_the_plain_join_relaxed_to_mJ_per_m2": {"r²SCAN+rVV10": 448.4, "LDA": 453.4, "HSE06": 411.2}, "barrier_to_one_step_mJ_per_m2": {"r²SCAN+rVV10": 35.3, "r²SCAN": 24.1, "PBEsol": 38.5, "LDA": 68.7, "HSE06": 29.1}, "agreement": "The methods agree on the sign of the wall's energy, and span 11% of the largest value. The methods agree on the sign of the barrier, and span 65% of the largest value.", "frame": "The wall lies in the xy plane, with the domain A above it and B below, and a step moves it upwards, so that B grows. From the non-polar parent, A's cations are shifted against its anions towards +x, and B's towards −x, and at a 90° wall both towards +z as well. A row is a line of atoms along x.", "in_r²SCAN+rVV10": {"single_domain": {"lattice_Å": {"a": 5.146, "b": 4.938, "c": 5.132}, "tensile_stress_GPa": {"a": -10.6, "b": -10.0, "c": 0.0}, "change_of_polarisation_as_the_wall_passes_by_Berry_phases_µC_per_cm2": 120.7}, "expansion_across_the_wall_pm": 10, "offset_of_A's_cation_lattice_from_B's_along_x_and_y_pm": [-6, 0], "rows_across_the_wall": {"columns": "element, height above the wall (Å), shift along x (Å) from the middle of its four cations in the cubic parent", "rows": ["O -7.4 0.009", "O -7.4 0.008", "O -4.9 0.463", "O -4.9 0.540", "O -2.5 0.085", "O -2.5 -0.009", "O 0.0 0.000", "O 0.0 0.000", "O 2.5 -0.085", "O 2.5 0.009", "O 4.9 -0.463", "O 4.9 -0.541", "O 7.4 -0.009", "O 7.4 -0.008"]}, "bonds_and_charges": {"about": "An ion's neighbours are the counter-ions within 1.27 times the mean of its three shortest bonds.", "in_a_domain": {"O": {"least_and_most_Bader_charge": [-1.36, -1.34]}, "Hf": {"ions_by_number_of_neighbours": {"7": 2}, "shortest_mean_longest_bond_Å": [2.012, 2.126, 2.204], "least_and_most_Bader_charge": [2.72, 2.72]}, "Zr": {"ions_by_number_of_neighbours": {"7": 2}, "shortest_mean_longest_bond_Å": [2.013, 2.142, 2.218], "least_and_most_Bader_charge": [2.69, 2.69]}}, "within_2.9_Å_of_the_wall": {"O": {"least_and_most_Bader_charge": [-1.37, -1.35]}, "Hf": {"ions_by_number_of_neighbours": {"8": 2}, "shortest_mean_longest_bond_Å": [2.057, 2.205, 2.412], "least_and_most_Bader_charge": [2.74, 2.74]}, "Zr": {"ions_by_number_of_neighbours": {"8": 2}, "shortest_mean_longest_bond_Å": [2.065, 2.215, 2.412], "least_and_most_Bader_charge": [2.7, 2.7]}}, "the_same_at_the_top_of_the_step": {"Hf": {"ions_by_number_of_neighbours": {"7": 2, "8": 1}, "shortest_mean_longest_bond_Å": [2.0, 2.164, 2.618], "least_and_most_Bader_charge": [2.72, 2.74]}, "Zr": {"ions_by_number_of_neighbours": {"7": 2, "8": 1}, "shortest_mean_longest_bond_Å": [1.979, 2.178, 2.515], "least_and_most_Bader_charge": [2.69, 2.7]}, "O": {"least_and_most_Bader_charge": [-1.37, -1.32]}}}, "step": {"wall's_area_in_the_cell_Å2": 26.4, "images'_energies_meV": [0, 35, 58, 50, 36, 50, 59, 31, 0], "share_of_the_step's_dipole_by_formal_charges": [0.0, 0.12, 0.28, 0.39, 0.5, 0.62, 0.72, 0.89, 1.0], "furthest_move": "O, by 0.72 Å", "order": "The cell's 4 moving rows go one after another.", "field_that_would_tilt_every_image_below_the_start_to_first_order_MV_per_cm": 2.8}}, "in_r²SCAN": {"lattice_Å": {"a": 5.16, "b": 4.95, "c": 5.144}, "tensile_stress_GPa": {"a": -10.2, "b": -9.9, "c": 0.0}, "change_of_polarisation_as_the_wall_passes_by_Berry_phases_µC_per_cm2": 117.6}, "in_PBEsol": {"lattice_Å": {"a": 5.137, "b": 4.933, "c": 5.126}, "tensile_stress_GPa": {"a": -10.1, "b": -9.5, "c": 0.0}, "change_of_polarisation_as_the_wall_passes_by_Berry_phases_µC_per_cm2": 121.3}, "band_edges": {"about": "On the k-mesh, with the potentials lined up in the middles of the domains.", "r²SCAN+rVV10": {"gap_of_a_single_domain_eV": 4.522, "gap_of_the_cell_with_walls_eV": 4.415, "shifts_of_its_valence_and_conduction_edges_eV": [0.12, 0.01]}, "HSE06": {"gap_of_a_single_domain_eV": 5.645, "gap_of_the_cell_with_walls_eV": 5.525, "shifts_of_its_valence_and_conduction_edges_eV": [0.13, 0.01]}}, "structure_in_r²SCAN+rVV10": {"about": "The atoms within 5.5 Å of the plane where the domains were joined, in Å.", "cell": [[5.132, 0.0, 0.0], [0.0, 5.146, 0.0], [-0.128, 0.055, 54.515]], "atoms": ["O 1.407 1.124 -5.047", "O 3.988 1.443 -5.035", "O 1.314 3.637 -4.878", "O 3.894 4.068 -4.870", "Hf -0.003 2.559 -3.716", "Zr 2.558 0.015 -3.719", "O 1.278 1.517 -2.476", "O 3.856 1.054 -2.468", "O 1.274 4.127 -2.475", "O 3.859 3.590 -2.469", "Hf 0.005 0.012 -1.227", "Zr 2.576 2.556 -1.225", "O 1.146 1.128 0.092", "O 3.727 1.447 0.104", "O 1.240 3.649 -0.074", "O 3.820 4.080 -0.065", "Hf -0.091 2.685 1.184", "Zr 2.462 -0.106 1.199", "O 0.758 1.813 2.788", "O 3.328 0.698 2.826", "O 0.678 4.401 2.194", "O 3.253 3.258 2.165", "Hf -0.020 0.153 3.836", "Zr 2.544 2.419 3.825", "O 1.238 1.215 5.181", "O 3.821 1.353 5.184", "O 1.240 3.778 4.775", "O 3.822 3.935 4.771"]}, "run_times": ["r²SCAN+rVV10 relaxation of the unit cell in our DFT code, with starts or steps proposed by the learned potential PET-MAD, and its Berry phases, 2 runs (12 atoms): 55 to 97 s each on 8 vCPUs (AMD EPYC).", "r²SCAN+rVV10 relaxations and elastic bands of a clean wall in our DFT code, with starts or steps proposed by the learned potential PET-MAD and a rough term for long-range fields (132 atoms): 6,318 s on 16 vCPUs (Intel Xeon).", "r²SCAN+rVV10 single points in our DFT code, with a search for lower electronic states (132 atoms): 1,429 s on 16 vCPUs (AMD EPYC).", "LDA relaxation of the unit cell in our DFT code, with starts or steps proposed by the learned potential PET-MAD, and its Berry phases, 2 runs (12 atoms): 55 to 111 s each on 8 vCPUs (AMD EPYC).", "LDA single points in our DFT code, with a search for lower electronic states (132 atoms): 421 s on 16 vCPUs (AMD EPYC).", "HSE06 relaxation of the unit cell in our DFT code, with starts or steps proposed by the learned potential PET-MAD, 2 runs (12 atoms): 60 to 75 s each on 8 vCPUs (AMD EPYC).", "HSE06 single points in our DFT code, with a search for lower electronic states (132 atoms): 172 s on one H200.", "r²SCAN relaxation of the unit cell in our DFT code, with starts or steps proposed by the learned potential PET-MAD, and its Berry phases, 2 runs (12 atoms): 61 to 68 s each on 8 vCPUs (AMD EPYC).", "r²SCAN relaxations and elastic bands of a clean wall in our DFT code, with starts or steps proposed by the learned potential PET-MAD and a rough term for long-range fields (132 atoms): 4,863 s on 16 vCPUs (AMD EPYC).", "r²SCAN single points in our DFT code, with a search for lower electronic states (132 atoms): 1,229 s on 16 vCPUs (AMD EPYC).", "PBEsol relaxation of the unit cell in our DFT code, with starts or steps proposed by the learned potential PET-MAD, and its Berry phases, 2 runs (12 atoms): 62 to 100 s each on 8 vCPUs (AMD EPYC).", "PBEsol relaxations and elastic bands of a clean wall in our DFT code, with starts or steps proposed by the learned potential PET-MAD and a rough term for long-range fields (132 atoms): 7,090 s on 16 vCPUs (AMD EPYC).", "PBEsol single points in our DFT code, with a search for lower electronic states (132 atoms): 276 s on 16 vCPUs (AMD EPYC)."]}